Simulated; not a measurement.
{"series": "Loss of X from MgX2 as a radical, in the gas", "what_changes": "the ligand X", "about": "These values are gathered from the members' own records, and the series may have further members that aren't given here. A pair of members is compared in the methods that have both. The methods disagree on it if two put it in opposite orders, each by more than any stated margin, and it's otherwise too close to tell if one is within that margin. Signs are counted likewise. A percentage is null where the mean size is within the margin. Agreement between methods doesn't show that they're right.", "quantities": [{"quantity": "the reaction's enthalpy at 298 K, in kJ/mol", "methods_and_checks": ["Single points, in Gaussian bases, on PBE0-D3(BJ) structures, with shared vibrational and spin–orbit terms. CCSD(T) is in a triple-zeta basis, with MP2's correction to quadruple zeta. A member may never have been made. The check that follows covers only the members that are marked as within it. On 36 measured main-group bond enthalpies (nearly all to H, halogens or alkyls, and none of them to Ga or In), ωB97M-V is off by a mean of 10 kJ/mol (3.1%), and passes the marks that were set beforehand."], "members": [{"member": "MgCp2 (X = Cp)", "ωB97M-V": 348.6, "PBE0-D3(BJ)": 328.9, "r²SCAN-D4": 326.4, "ωB97M(2)": 335.1, "CCSD(T)": 343.6}, {"member": "Mg(MeCp)2 (X = MeCp, methylcyclopentadienyl)", "ωB97M-V": 336.3, "PBE0-D3(BJ)": 316.2, "r²SCAN-D4": 312.0, "ωB97M(2)": 323.6, "CCSD(T)": 333.4}, {"member": "Mg(EtCp)2 (X = EtCp, ethylcyclopentadienyl)", "ωB97M-V": 340.8, "PBE0-D3(BJ)": 320.1, "r²SCAN-D4": 314.1, "ωB97M(2)": 326.7, "CCSD(T)": 336.7}, {"member": "Mg(iPrCp)2 (X = iPrCp, isopropylcyclopentadienyl)", "ωB97M-V": 344.8, "PBE0-D3(BJ)": 323.3, "r²SCAN-D4": 317.8, "ωB97M(2)": 330.8, "CCSD(T)": 340.0}, {"member": "Mg(C5Me5)2 (X = C5Me5, pentamethylcyclopentadienyl)", "ωB97M-V": 321.2, "PBE0-D3(BJ)": 300.3, "r²SCAN-D4": 288.6, "ωB97M(2)": 308.7}, {"member": "Mg(allyl)2 (X = allyl, allyl)", "note": "The DFT code warned of allyl in CCSD(T) (reference not lowest), so that method's value is less sure.", "ωB97M-V": 225.2, "PBE0-D3(BJ)": 204.4, "r²SCAN-D4": 198.3, "ωB97M(2)": 210.1, "CCSD(T)": 214.2}, {"member": "MgH2 (X = H)", "ωB97M-V": 302.2, "PBE0-D3(BJ)": 275.4, "r²SCAN-D4": 280.9, "ωB97M(2)": 291.0, "CCSD(T)": 296.5}, {"member": "MgMe2 (X = Me)", "ωB97M-V": 275.3, "PBE0-D3(BJ)": 251.7, "r²SCAN-D4": 240.9, "ωB97M(2)": 266.8, "CCSD(T)": 267.7}, {"member": "MgEt2 (X = Et)", "ωB97M-V": 236.0, "PBE0-D3(BJ)": 211.8, "r²SCAN-D4": 199.8, "ωB97M(2)": 231.8, "CCSD(T)": 234.2}, {"member": "Mg(nPr)2 (X = nPr, propyl)", "ωB97M-V": 245.0, "PBE0-D3(BJ)": 220.2, "r²SCAN-D4": 209.4, "ωB97M(2)": 239.9, "CCSD(T)": 243.0}, {"member": "Mg(iPr)2 (X = iPr, isopropyl)", "ωB97M-V": 207.2, "PBE0-D3(BJ)": 182.5, "r²SCAN-D4": 170.2, "ωB97M(2)": 206.6, "CCSD(T)": 210.7}, {"member": "Mg(iBu)2 (X = iBu, isobutyl)", "ωB97M-V": 254.9, "PBE0-D3(BJ)": 229.2, "r²SCAN-D4": 218.9, "ωB97M(2)": 248.9, "CCSD(T)": 251.4}, {"member": "Mg(tBu)2 (X = tBu, tert-butyl)", "ωB97M-V": 191.2, "PBE0-D3(BJ)": 165.5, "r²SCAN-D4": 153.3, "ωB97M(2)": 193.2, "CCSD(T)": 198.2}, {"member": "Mg(CF3)2 (X = CF3, trifluoromethyl)", "ωB97M-V": 276.8, "PBE0-D3(BJ)": 242.8, "r²SCAN-D4": 236.2, "ωB97M(2)": 261.6, "CCSD(T)": 267.7}, {"member": "Mg(vinyl)2 (X = vinyl, vinyl)", "ωB97M-V": 306.3, "PBE0-D3(BJ)": 280.5, "r²SCAN-D4": 269.3, "ωB97M(2)": 297.9, "CCSD(T)": 301.1}, {"member": "MgPh2 (X = Ph)", "ωB97M-V": 310.5, "PBE0-D3(BJ)": 283.4, "r²SCAN-D4": 270.3, "ωB97M(2)": 303.6, "CCSD(T)": 306.9}, {"member": "Mg(SiH3)2 (X = SiH3, silyl)", "ωB97M-V": 249.0, "PBE0-D3(BJ)": 234.3, "r²SCAN-D4": 224.7, "ωB97M(2)": 241.5, "CCSD(T)": 246.4}, {"member": "Mg(SiMe3)2 (X = SiMe3, trimethylsilyl)", "ωB97M-V": 228.6, "PBE0-D3(BJ)": 208.5, "r²SCAN-D4": 198.3, "ωB97M(2)": 223.2, "CCSD(T)": 228.8}, {"member": "MgF2 (X = F)", "ωB97M-V": 580.0, "PBE0-D3(BJ)": 554.1, "r²SCAN-D4": 566.7, "ωB97M(2)": 560.4, "CCSD(T)": 580.3}, {"member": "MgBr2 (X = Br)", "ωB97M-V": 396.4, "PBE0-D3(BJ)": 387.7, "r²SCAN-D4": 395.3, "ωB97M(2)": 388.9, "CCSD(T)": 397.0}, {"member": "MgI2 (X = I)", "ωB97M-V": 321.0, "PBE0-D3(BJ)": 316.7, "r²SCAN-D4": 318.9, "ωB97M(2)": 318.2, "CCSD(T)": 324.4}, {"member": "Mg(NCO)2 (X = NCO, isocyanato)", "ωB97M-V": 463.4, "PBE0-D3(BJ)": 444.6, "r²SCAN-D4": 442.4, "ωB97M(2)": 449.9, "CCSD(T)": 461.5}, {"member": "Mg(NH2)2 (X = NH2, amido)", "ωB97M-V": 359.8, "PBE0-D3(BJ)": 331.8, "r²SCAN-D4": 328.0, "ωB97M(2)": 344.4, "CCSD(T)": 352.3}, {"member": "Mg(NHMe)2 (X = NHMe, methylamido)", "ωB97M-V": 314.1, "PBE0-D3(BJ)": 286.0, "r²SCAN-D4": 279.3, "ωB97M(2)": 301.4, "CCSD(T)": 312.7}, {"member": "Mg(NHtBu)2 (X = NHtBu, tert-butylamido)", "ωB97M-V": 333.6, "PBE0-D3(BJ)": 304.7, "r²SCAN-D4": 299.3, "ωB97M(2)": 320.0, "CCSD(T)": 331.5}, {"member": "Mg(NMe2)2 (X = NMe2, dimethylamido)", "ωB97M-V": 283.8, "PBE0-D3(BJ)": 256.9, "r²SCAN-D4": 248.1, "ωB97M(2)": 272.5, "CCSD(T)": 285.7}, {"member": "Mg(NEtMe)2 (X = NEtMe, ethylmethylamido)", "ωB97M-V": 296.8, "PBE0-D3(BJ)": 271.2, "r²SCAN-D4": 263.7, "ωB97M(2)": 284.5, "CCSD(T)": 297.8}, {"member": "Mg(NEt2)2 (X = NEt2, diethylamido)", "ωB97M-V": 306.2, "PBE0-D3(BJ)": 280.4, "r²SCAN-D4": 271.3, "ωB97M(2)": 293.8, "CCSD(T)": 306.4}, {"member": "Mg(NiPr2)2 (X = NiPr2, diisopropylamido)", "ωB97M-V": 314.9, "PBE0-D3(BJ)": 289.0, "r²SCAN-D4": 278.3, "ωB97M(2)": 301.2, "CCSD(T)": 312.2}, {"member": "Mg(hmds)2 (X = hmds, bis(trimethylsilyl)amido)", "ωB97M-V": 420.1, "PBE0-D3(BJ)": 399.3, "r²SCAN-D4": 387.7, "ωB97M(2)": 405.0}, {"member": "Mg(OH)2 (X = OH, hydroxo)", "ωB97M-V": 455.7, "PBE0-D3(BJ)": 428.0, "r²SCAN-D4": 433.0, "ωB97M(2)": 438.8, "CCSD(T)": 454.4}, {"member": "Mg(OMe)2 (X = OMe, methoxo)", "ωB97M-V": 390.9, "PBE0-D3(BJ)": 360.8, "r²SCAN-D4": 361.1, "ωB97M(2)": 376.5, "CCSD(T)": 398.9}, {"member": "Mg(OEt)2 (X = OEt, ethoxo)", "ωB97M-V": 391.5, "PBE0-D3(BJ)": 361.2, "r²SCAN-D4": 361.6, "ωB97M(2)": 378.0, "CCSD(T)": 401.0}, {"member": "Mg(OiPr)2 (X = OiPr, isopropoxo)", "ωB97M-V": 400.3, "PBE0-D3(BJ)": 369.9, "r²SCAN-D4": 370.1, "ωB97M(2)": 385.6, "CCSD(T)": 407.6}, {"member": "Mg(OtBu)2 (X = OtBu, tert-butoxo)", "ωB97M-V": 401.9, "PBE0-D3(BJ)": 370.9, "r²SCAN-D4": 371.2, "ωB97M(2)": 387.3, "CCSD(T)": 409.6}, {"member": "Mg(OSiMe3)2 (X = OSiMe3, trimethylsiloxo)", "ωB97M-V": 481.2, "PBE0-D3(BJ)": 451.0, "r²SCAN-D4": 451.8, "ωB97M(2)": 468.6, "CCSD(T)": 491.3}, {"member": "Mg(SH)2 (X = SH, sulfanyl)", "ωB97M-V": 353.2, "PBE0-D3(BJ)": 335.7, "r²SCAN-D4": 336.7, "ωB97M(2)": 338.7, "CCSD(T)": 345.4}, {"member": "Mg(SMe)2 (X = SMe, methanethiolato)", "ωB97M-V": 312.5, "PBE0-D3(BJ)": 293.9, "r²SCAN-D4": 293.1, "ωB97M(2)": 300.8, "CCSD(T)": 308.7}, {"member": "Mg(OAc)2 (X = OAc, acetato)", "note": "The DFT code warned of OAc in CCSD(T) (other roots, reference not lowest), so that method's value is less sure.", "ωB97M-V": 551.7, "PBE0-D3(BJ)": 512.4, "r²SCAN-D4": 501.7, "ωB97M(2)": 530.2, "CCSD(T)": 548.3}, {"member": "Mg(acac)2 (X = acac, acetylacetonato)", "ωB97M-V": 531.4, "PBE0-D3(BJ)": 509.1, "r²SCAN-D4": 513.2, "ωB97M(2)": 515.2, "CCSD(T)": 526.4}, {"member": "Mg(hfac)2 (X = hfac, hexafluoroacetylacetonato)", "ωB97M-V": 555.5, "PBE0-D3(BJ)": 536.6, "r²SCAN-D4": 541.1, "ωB97M(2)": 539.1}, {"member": "Mg(thd)2 (X = thd, 2,2,6,6-tetramethyl-3,5-heptanedionato)", "ωB97M-V": 542.8, "PBE0-D3(BJ)": 519.1, "r²SCAN-D4": 521.4, "ωB97M(2)": 526.6}, {"member": "Mg(acnac)2 (X = acnac, 4-methylamino-3-penten-2-onato)", "ωB97M-V": 500.3, "PBE0-D3(BJ)": 474.6, "r²SCAN-D4": 474.6, "ωB97M(2)": 485.8, "CCSD(T)": 494.7}, {"member": "Mg(nacnac)2 (X = nacnac, N,N'-dimethyl-2,4-pentanediiminato)", "ωB97M-V": 472.5, "PBE0-D3(BJ)": 447.9, "r²SCAN-D4": 444.6, "ωB97M(2)": 459.0}, {"member": "Mg(Me-amd)2 (X = Me-amd, N,N'-dimethylacetamidinato)", "note": "The DFT code warned of Me-amd in CCSD(T) (reference not lowest), so that method's value is less sure.", "ωB97M-V": 436.7, "PBE0-D3(BJ)": 410.5, "r²SCAN-D4": 406.4, "ωB97M(2)": 426.5, "CCSD(T)": 435.9}, {"member": "Mg(iPr-fmd)2 (X = iPr-fmd, N,N'-diisopropylformamidinato)", "ωB97M-V": 451.6, "PBE0-D3(BJ)": 427.0, "r²SCAN-D4": 420.4, "ωB97M(2)": 439.3}, {"member": "Mg(iPr-amd)2 (X = iPr-amd, N,N'-diisopropylacetamidinato)", "ωB97M-V": 451.8, "PBE0-D3(BJ)": 426.2, "r²SCAN-D4": 419.0, "ωB97M(2)": 438.6}, {"member": "Mg(guan)2 (X = guan, N,N'-diisopropyl-2-dimethylamidoguanidinato)", "ωB97M-V": 451.0, "PBE0-D3(BJ)": 422.6, "r²SCAN-D4": 413.8, "ωB97M(2)": 434.9}, {"member": "Mg(triaz)2 (X = triaz, 1,3-diisopropyltriazenido)", "ωB97M-V": 436.8, "PBE0-D3(BJ)": 403.5, "r²SCAN-D4": 393.1, "ωB97M(2)": 423.2}, {"member": "Mg(dmae)2 (X = dmae, 2-dimethylaminoethoxo)", "ωB97M-V": 495.2, "PBE0-D3(BJ)": 454.5, "r²SCAN-D4": 441.1, "ωB97M(2)": 482.6, "CCSD(T)": 504.2}, {"member": "Mg(dmap)2 (X = dmap, 1-dimethylamino-2-propoxo)", "ωB97M-V": 499.8, "PBE0-D3(BJ)": 459.3, "r²SCAN-D4": 445.5, "ωB97M(2)": 487.0, "CCSD(T)": 508.9}, {"member": "Mg(dmamp)2 (X = dmamp, 1-dimethylamino-2-methyl-2-propoxo)", "note": "The DFT code warned of dmamp in CCSD(T) (large singles), so that method's value is less sure.", "ωB97M-V": 499.8, "PBE0-D3(BJ)": 458.0, "r²SCAN-D4": 443.5, "ωB97M(2)": 487.4, "CCSD(T)": 509.1}, {"member": "Mg(mmp)2 (X = mmp, 1-methoxy-2-methyl-2-propoxo)", "ωB97M-V": 495.7, "PBE0-D3(BJ)": 459.0, "r²SCAN-D4": 453.5, "ωB97M(2)": 481.6, "CCSD(T)": 501.9}, {"member": "Mg(dmp)2 (X = dmp, 3-dimethylaminopropyl)", "ωB97M-V": 334.3, "PBE0-D3(BJ)": 303.5, "r²SCAN-D4": 292.5, "ωB97M(2)": 323.7, "CCSD(T)": 329.7}], "agreement": {"margin": 4.0, "all methods": {"on_each_member's_sign": {"agree": 54, "disagree": 0}, "on_each_pair's_order": {"agree": 1345, "disagree": 25, "too_close_to_tell": 61}}, "PBE0-D3(BJ) against ωB97M-V": {"on_each_member's_sign": {"agree": 54, "disagree": 0}, "on_each_pair's_order": {"agree": 1380, "disagree": 5, "too_close_to_tell": 46}, "mean_difference": -25.7, "mean_absolute_difference_as_percent_of_the_mean_size": 6.8, "mean_absolute_difference_in_changes_between_members_as_percent_of_their_mean_size": 6.5}, "r²SCAN-D4 against ωB97M-V": {"on_each_member's_sign": {"agree": 54, "disagree": 0}, "on_each_pair's_order": {"agree": 1363, "disagree": 18, "too_close_to_tell": 50}, "mean_difference": -31.0, "mean_absolute_difference_as_percent_of_the_mean_size": 8.2, "mean_absolute_difference_in_changes_between_members_as_percent_of_their_mean_size": 10.3}, "ωB97M(2) against ωB97M-V": {"on_each_member's_sign": {"agree": 54, "disagree": 0}, "on_each_pair's_order": {"agree": 1388, "disagree": 0, "too_close_to_tell": 43}, "mean_difference": -12.0, "mean_absolute_difference_as_percent_of_the_mean_size": 3.2, "mean_absolute_difference_in_changes_between_members_as_percent_of_their_mean_size": 4.0}, "CCSD(T) against ωB97M-V": {"on_each_member's_sign": {"agree": 45, "disagree": 0}, "on_each_pair's_order": {"agree": 956, "disagree": 2, "too_close_to_tell": 32}, "mean_difference": -0.5, "mean_absolute_difference_as_percent_of_the_mean_size": 1.3, "mean_absolute_difference_in_changes_between_members_as_percent_of_their_mean_size": 5.6}}}, {"quantity": "the length of the bond that breaks, in Å", "methods_and_checks": ["Relaxed in PBE0-D3(BJ), in the DFT code. On 33 measured gas-phase bond lengths, PBE0-D3(BJ) is off by a mean of 0.009 Å (0.5%), and passes the marks that were set beforehand."], "members": [{"member": "MgH2 (X = H)", "PBE0-D3(BJ)": 1.705}, {"member": "MgMe2 (X = Me)", "PBE0-D3(BJ)": 2.087}, {"member": "MgEt2 (X = Et)", "PBE0-D3(BJ)": 2.104}, {"member": "Mg(nPr)2 (X = nPr, propyl)", "PBE0-D3(BJ)": 2.107}, {"member": "Mg(iPr)2 (X = iPr, isopropyl)", "PBE0-D3(BJ)": 2.119}, {"member": "Mg(iBu)2 (X = iBu, isobutyl)", "PBE0-D3(BJ)": 2.11}, {"member": "Mg(tBu)2 (X = tBu, tert-butyl)", "PBE0-D3(BJ)": 2.13}, {"member": "Mg(CF3)2 (X = CF3, trifluoromethyl)", "PBE0-D3(BJ)": 2.14}, {"member": "Mg(vinyl)2 (X = vinyl, vinyl)", "PBE0-D3(BJ)": 2.072}, {"member": "MgPh2 (X = Ph)", "PBE0-D3(BJ)": 2.079}, {"member": "Mg(SiH3)2 (X = SiH3, silyl)", "PBE0-D3(BJ)": 2.58}, {"member": "Mg(SiMe3)2 (X = SiMe3, trimethylsilyl)", "PBE0-D3(BJ)": 2.616}, {"member": "MgF2 (X = F)", "PBE0-D3(BJ)": 1.747}, {"member": "MgBr2 (X = Br)", "PBE0-D3(BJ)": 2.314}, {"member": "MgI2 (X = I)", "PBE0-D3(BJ)": 2.528}, {"member": "Mg(NCO)2 (X = NCO, isocyanato)", "PBE0-D3(BJ)": 1.861}, {"member": "Mg(NH2)2 (X = NH2, amido)", "PBE0-D3(BJ)": 1.887}, {"member": "Mg(NHMe)2 (X = NHMe, methylamido)", "PBE0-D3(BJ)": 1.89}, {"member": "Mg(NHtBu)2 (X = NHtBu, tert-butylamido)", "PBE0-D3(BJ)": 1.898}, {"member": "Mg(NMe2)2 (X = NMe2, dimethylamido)", "PBE0-D3(BJ)": 1.894}, {"member": "Mg(NEtMe)2 (X = NEtMe, ethylmethylamido)", "PBE0-D3(BJ)": 1.905}, {"member": "Mg(NEt2)2 (X = NEt2, diethylamido)", "PBE0-D3(BJ)": 1.909}, {"member": "Mg(NiPr2)2 (X = NiPr2, diisopropylamido)", "PBE0-D3(BJ)": 1.913}, {"member": "Mg(hmds)2 (X = hmds, bis(trimethylsilyl)amido)", "PBE0-D3(BJ)": 1.919}, {"member": "Mg(OH)2 (X = OH, hydroxo)", "PBE0-D3(BJ)": 1.774}, {"member": "Mg(OMe)2 (X = OMe, methoxo)", "PBE0-D3(BJ)": 1.756}, {"member": "Mg(OEt)2 (X = OEt, ethoxo)", "PBE0-D3(BJ)": 1.758}, {"member": "Mg(OiPr)2 (X = OiPr, isopropoxo)", "PBE0-D3(BJ)": 1.76}, {"member": "Mg(OtBu)2 (X = OtBu, tert-butoxo)", "PBE0-D3(BJ)": 1.758}, {"member": "Mg(OSiMe3)2 (X = OSiMe3, trimethylsiloxo)", "PBE0-D3(BJ)": 1.78}, {"member": "Mg(SH)2 (X = SH, sulfanyl)", "PBE0-D3(BJ)": 2.284}, {"member": "Mg(SMe)2 (X = SMe, methanethiolato)", "PBE0-D3(BJ)": 2.284}]}]}